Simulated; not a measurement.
{"formula": "In4As3P", "space_group": "P-43m", "property": "point defect", "of": {"defect": "P vacancy"}, "method": {"name": "DD-RSH-CAM supercell at one k-point, with the atoms relaxed from where r²SCAN+rVV10 left them after a search in PBEsol, and corrected for its size, with r²SCAN+rVV10's changes of energy in a larger supercell of 96 atoms", "program": "VASP 6.6.1, with our DFT code for the band gap and the permittivities, and pydefect 0.10.1 for the correction", "known_error": "Seven anion vacancies' levels were 0.2 eV from measured ones on average; those tests had no larger supercell and no relaxation in the hybrid."}, "notes": ["Those differ slightly, which adds to the error of any difference between the runs, and can by itself fail a check.", "Charges from +3 to −3 were calculated, in a supercell of 48 atoms whose images lie 10.4 Å apart. There, at one mean-value k-point, away from Γ, VASP relaxed 19 defect structures with PBEsol, and then, with r²SCAN+rVV10, the best at each charge that the defect held. A relaxation stops, often at its first step in the second functional, once it is predicted to gain under 4 meV more in the first or 8 meV in the second, and that gain is counted. One that runs out of steps may have up to 50 meV left. The size correction (after Kumagai and Oba) uses a static permittivity of 13.9, from our DFT code's perturbation theory with r²SCAN. That functional gives this crystal a direct gap of only 0.37 eV, so the permittivity is a rough one, from a coarse k-mesh that avoids the points of high symmetry.", "A shallow level's depth isn't the hybrid's own, since the model takes its mass and permittivity from the study in r²SCAN."], "caution": "Some of these results are doubtful; see the notes after them.", "values": {"host_band_gap_eV": 0.71, "stable_charges": [3, 1, 0], "transition_levels": [{"charges": "+3/+1", "above_valence_band_eV": 0.16, "below_conduction_band_eV": 0.56}, {"charges": "+1/0", "above_valence_band_eV": 0.71, "below_conduction_band_eV": 0.0, "kind": "shallow donor"}]}, "structure": {"cell": {"a": 6.032}, "sites": [["In", "4e", 0.246, 0.246, 0.246], ["As", "3c", 0, 0.5, 0.5], ["P", "1a", 0, 0, 0]], "relaxed_in": "r²SCAN+rVV10", "starting_structure": "an ordered model of a disordered alloy, made by putting other elements into a structure from the Materials Project or the Crystallography Open Database and relaxing it with the learned potential PET-OMat"}, "ground_state": {"method": "r²SCAN+rVV10", "program": "our DFT code", "energy_above_hull_meV_per_atom": 3, "magnetic_order": "none"}, "notes_on_the_results": {"notes": ["VASP then relaxed the perfect cell and eight of the defect's structures in DD-RSH-CAM, on the same lattice but without dispersion forces. The perfect cell's atoms hardly moved. The valence-band top is the perfect cell's highest level, moved by r²SCAN's step from its k-point to the true top, and the gap of 0.7 eV is DD-RSH-CAM's by our DFT code. DD-RSH-CAM's share of exact exchange falls from 100% at short range to 8% at long range, which is the inverse of the crystal's electronic permittivity, and is half way between at 0.4 Å.", "With r²SCAN+rVV10, VASP also relaxed the states that are stable or nearly so in a larger supercell, of 96 atoms whose images lie 14.8 Å apart, and corrected them likewise. That changed their energies by −0.04 eV at +3, −0.10 eV at +2, −0.10 eV at +1, −0.12 eV at 0 and −0.05 eV at −1. DD-RSH-CAM wasn't run in that cell, and its energies at those charges are given the same changes.", "As the Fermi level rises through the gap, the defect's charge goes from +3 to +1, then 0. (+3/+1) lies 0.16 eV above the valence-band top and 0.56 eV below the conduction-band bottom. It takes more than one electron at once (negative U), and there the charge +2 lies 0.25 eV higher. (+1/0) is shallow: no deeper state of its electron was found, and a hydrogen-like model with a calculated band mass of 0.056 free-electron masses binds it by under 0.01 eV. No negative state was found to be stable in the gap (though the crossing (+1/−1) lies only 0.09 eV inside the conduction band).", "Counting from the valence-band top, the study from r²SCAN+rVV10's energies, in HSE06's gap of 0.7 eV, has (+1/−1) at 0.64 eV. That puts (+1/−1) 0.01 eV below HSE06's conduction-band bottom.", "At a charge of +3, its 4 nearest In (at first 2.57 Å away) move about 0.65 Å outwards. At a charge of +1, its 4 nearest In (at first 2.57 Å away) move by up to 0.6 Å outwards and 0.4 Å inwards.", "At a charge of −1 it can rearrange, but the best such structure that was found misses being stable by 0.18 eV where it comes nearest: its 4 nearest In (at first 2.57 Å away) move about 0.35 Å inwards.", "The defect's own relaxation in DD-RSH-CAM gained 0.01 eV at +3, 0.13 eV at +2, 0.01 eV at +1, 0.01 eV at 0, 0.01 eV at −1, 0.01 eV at −2 and 0.01 eV at −3.", "The following capture's numbers are only for information, and aren't settled, since one of its two states isn't counted as stable. At a charge of +2 the defect can capture a hole from the valence-band top, which frees 0.41 eV. The atoms then move, by 8.8 amu^½ Å in mass-weighted distance, and give 0.67 eV to phonons, which is more than that, so it gives off no light. By the forces that set off that motion, the phonons' mean energy is 11 meV, and so the Huang–Rhys factor is 59. The two states' parabolas cross 0.03 eV up, which is the classical barrier to capture without light. Any error in DD-RSH-CAM's gap passes into these energies. This capture is at the level (+3/+2), 0.41 eV above the valence-band top and 0.31 eV below the conduction-band bottom. That isn't among the levels above, since the state at a charge of +2 misses being stable by 0.25 eV where it comes nearest. In that state, with one unpaired electron and 40% of the atoms' spin on one In, its 4 nearest In (at first 2.57 Å away) move by up to 0.5 Å outwards and 0.1 Å inwards.", "That near the valence-band top, and at so high a charge, (+3/+1) may not lie in the gap at all, given the error of the correction for the cell's size.", "With so narrow a gap in r²SCAN the bands are far from parabolic, so the band mass is rough, and so is a shallow level's depth.", "Another form of this crystal is 1 meV per atom lower, so this one may be unstable to a distortion that this supercell can't hold.", "The remaining notes are on the crystal's structure and ground state.", "In r²SCAN+rVV10, a gap as narrow as this crystal's is often half the real one, or less."]}, "run_times": {"this_property": ["Our DFT code, r²SCAN DFPT permittivity and Born charges with their ground state (8 atoms, 256 k-points, further k-points of its own for the field's response): 25 s on 16 vCPUs (AMD EPYC).", "Our DFT code, RPA@r²SCAN dielectric matrix at one q-point with its ground state (8 atoms, 4 k-points, 916 empty bands, 150 eV screening cutoff): 16 s on 16 vCPUs (AMD EPYC).", "Our DFT code, DD-RSH-CAM single point (8 atoms, 5×5×5 k-mesh): 47 s on 16 vCPUs (AMD EPYC).", "Our DFT code, DD-RSH-CAM's screened stand-in single point with band energies (8 atoms, 5×5×5 k-mesh, bands at 2 k-points): 66 s on 16 vCPUs (AMD EPYC).", "Our DFT code, r²SCAN single point, 2 runs (8 atoms): 6 s (54 k-points) and 9 s (256 k-points) on 4 vCPUs (AMD EPYC).", "Our DFT code, r²SCAN single point with band energies, 4 runs (8 atoms, 5×5×5 k-mesh): from 6 s (bands at 2 k-points) to 11 s (bands at 4 k-points) on 4 vCPUs (AMD EPYC), summing to 37 s.", "Our DFT code, HSE06 single point with band energies (8 atoms, 5×5×5 k-mesh, bands at 2 k-points): 53 s on 16 vCPUs (AMD EPYC).", "Our DFT code, r²SCAN DFPT permittivity and Born charges with their ground state (8 atoms, 54 k-points): 2.2 min on 4 vCPUs (AMD EPYC).", "Our DFT code, r²SCAN DFPT Γ-point phonons with their ground state (8 atoms, 54 k-points): 11 min on 4 vCPUs (AMD EPYC).", "pydefect, finite-size charge corrections, 38 runs: 1 to 3 s each on 4 vCPUs, summing to 72 s.", "Its runs, timed or not, include those on the perfect crystal, and the semilocal search for the defect's structures."]}}